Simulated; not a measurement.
{"formula": "Li4CoSiO6", "space_group": "C2", "property": "refractive index and optical absorption", "method": {"name": "r²SCAN+U by independent particles, moved to HSE06's gap, without excitons, local fields, phonons or spin–orbit coupling", "program": "dft", "known_error": "We have no test on magnets, and in our tests on 54 other crystals with direct gaps over 1.2 eV, it missed the refractive index measured below the gap by 3% on average."}, "notes": ["In a magnet one shift for all transitions is crude, and those within an ion's own shell, which colour many such crystals, are missing.", "The onsets share the error of HSE06's gap. In our tests on 44 magnetic insulators of 3d metals, HSE06 missed the measured gap, mostly an edge of absorption, by 0.7 eV on average, and was usually too wide.", "Coordinates of k are in the reciprocal axes of the conventional cell.", "The remaining notes are on the crystal's structure and ground state.", "In our tests on oxides, the gap in r²SCAN with a U missed measured ones by 0.5 eV on average, and was about as often too wide as too narrow.", "r²SCAN+U can choose the wrong magnetic order, or give one to a crystal that really has none."], "caution": "The crystal's structure or ground state is in some doubt; see the notes after the results.", "structure": {"cell": {"a": 4.815, "b": 8.271, "c": 4.954, "beta": 109.55}, "sites": [["Li", "2a", 0, 0, 0], ["Li", "2a", 0, 0.3205, 0], ["Li", "2a", 0, 0.647, 0], ["Li", "2b", 0, 0.1558, 0.5], ["Co", "2b", 0, 0.4875, 0.5], ["Si", "2b", 0, 0.8254, 0.5], ["O", "4c", 0.2088, 0.6649, 0.7186], ["O", "4c", 0.2364, 0.8377, 0.285], ["O", "4c", 0.2428, 0.9722, 0.7197]], "relaxed_in": "r²SCAN+U (U = 2.3 eV on Co)", "starting_structure": "a calculated one from the Open Quantum Materials Database"}, "values": {"refractive_index_at_long_wavelengths": 2.14, "electronic_permittivity": 4.58, "refractive_index_at_589_nm": 2.28, "refractive_index_at_589_nm_by_polarisation": {"at 6° from c": 2.06, "nearly perpendicular to the bc plane": 2.35, "along b": 2.41}, "birefringence_at_long_wavelengths": 0.262, "birefringence_at_589_nm": 0.345, "abbe_number": 9.7, "onset_of_direct_absorption_at_1_per_μm_eV": 2.87, "onset_above_band_gap_eV": 0.09, "onset_of_direct_absorption_at_10_per_μm_eV": 3.56, "direct_absorption_at_589_nm_per_μm": 0, "efficiency_of_an_ideal_solar_cell_0.5_μm_thick_by_direct_absorption_percent": 5.9}, "ground_state": {"method": "r²SCAN+U", "program": "dft", "energy_above_hull_meV_per_atom": 32, "magnetic_order": "ferromagnetic", "kind_of_order_is_decided_in_this_method": false}, "notes_on_the_results": {"notes": ["Every transition is moved up by 1.14 eV, which makes the least direct gap 2.78 eV, as in HSE06. That is also its band gap.", "The transition across r²SCAN+U's least direct gap, at the zone-boundary point k = (0, 1, 0), is weak: its Kane energy 2|p|²/m is 0.11 eV, as a mean over polarisations. No transition at that point up to 3.0 eV higher has a mean Kane energy of 1 eV.", "Some polarisation reaches 1 per μm at 2.79 eV, and at 3.44 eV all of them do, a spread of 0.65 eV. The first polarisation lies perpendicular to the bc plane and the last at 4° from c, 85° apart.", "Up to 10 eV, the mean ε₂, smoothed by 0.1 eV, has a peak of 7.3 at 4.0 eV.", "Sunlight (AM1.5G) offers 3.3 mA/cm² above the band gap of 2.78 eV, of which a film 500 nm thick on a mirror, with no reflection at its front, absorbs 2.6. With only the radiative loss of a perfect absorber with that gap, a film's efficiency would be 5.9%.", "The remaining notes are on the crystal's structure and ground state.", "The magnetic order is undecided, since the lowest states are too close to rank with confidence.", "The gap depends on the order: in r²SCAN+U and on the same k-points, another state, with opposed spins and no net moment, has a gap that is 0.11 eV wider."]}, "run_times": {"this_property": ["HSE06 single point with band energies (12 atoms, 84 k-points, bands at 4 k-points, spin-polarised): 27 s on 16 vCPUs (Intel Xeon).", "r²SCAN+U single point with independent-particle optics (12 atoms, 8×8×8 k-mesh, 66 bands, k·p interpolation between the k-points, spin-polarised): 59 s on 16 vCPUs (Intel Xeon).", "r²SCAN+U single point with independent-particle optics (12 atoms, 8×8×8 k-mesh, 1 k-point for the optics, 21 empty bands, spin-polarised): 62 s on 16 vCPUs (Intel Xeon).", "Together these used 39 vCPU-minutes."]}}